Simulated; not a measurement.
{"series": "recombinative desorption, as the reaction changes (crystal: Si; face: (001)-2×1 with rebonded SB steps; cover of the other sites: none; site: the two atoms of the upper terrace's last dimer; site's atoms: Ge and Ge)", "what_changes": "the reaction", "about": "These values are gathered from the members' own records, and the series may have further members that aren't given here. A pair of members is compared in the methods that have both. The methods disagree on it if two put it in opposite orders, each by more than any stated margin, and it's otherwise too close to tell if one is within that margin. Signs are counted likewise. A percentage is null where the mean size is within the margin. Agreement between methods doesn't show that they're right.", "quantities": [{"quantity": "the barrier from the lowest earlier minimum on the surface to the saddle, in eV", "methods_and_checks": ["Plane-wave PAW DFT on slabs in the DFT code, with no zero-point terms. A learned potential proposed the structures, r²SCAN+rVV10 converged them, and any other method is a single point on those. This sort of step missed our check against measurements. Against 6 measured barriers to the desorption of H₂ from Si, Ge and diamond, and of HCl and HBr from Ge, with zero-point terms added and the lowest of our mechanisms for each, r²SCAN+rVV10 was off by 0.33 eV on average (15% of their mean size), and too high in 4. On the same structures the error was 0.34 eV (15%) in HSE06-D3(BJ), 0.43 eV (19%) in rev-vdW-DF2, 0.49 eV (21%) in RPBE. Of 8 differences over 0.3 eV between those cases, r²SCAN+rVV10 had the right sign in 8, and was off by 0.63 eV (39%) on average. Most of the references rest on desorption peaks with an assumed prefactor, and are uncertain by about 15%. The largest misses, on diamond, are each for one mechanism. RPBE has no dispersion term, so can put a state that dispersion binds, as it does a large adsorbed molecule, far too high. The methods' agreement is therefore also counted without it."], "members": [{"member": "Br* + H* → HBr(g), at the two atoms of the upper terrace's last dimer (Ge–Br and Ge–H)", "note": "The path rises with no saddle."}, {"member": "CH₃* + H* → CH₄(g), at the two atoms of the upper terrace's last dimer (Ge–CH₃ and Ge–H)", "note": "Its own record lists a doubt.", "r²SCAN+rVV10": 2.22, "HSE06-D3(BJ)": 2.24, "rev-vdW-DF2": 1.98, "RPBE": 2.01}, {"member": "Cl* + H* → HCl(g), at the two atoms of the upper terrace's last dimer (Ge–Cl and Ge–H)", "note": "Its own record lists a doubt. Its saddle is very loose, or another motion's.", "r²SCAN+rVV10": 1.83, "HSE06-D3(BJ)": 1.81, "rev-vdW-DF2": 1.53, "RPBE": 1.5}, {"member": "H* + H* → H₂(g), at the two atoms of the upper terrace's last dimer (Ge–H and Ge–H)", "note": "Its own record lists a doubt.", "r²SCAN+rVV10": 1.91, "HSE06-D3(BJ)": 1.96, "rev-vdW-DF2": 1.63, "RPBE": 1.66}], "agreement": {"margin": 0.03, "all methods but RPBE": {"on_each_member's_sign": {"agree": 3, "disagree": 0}, "on_each_pair's_order": {"agree": 3, "disagree": 0}}, "all methods": {"on_each_member's_sign": {"agree": 3, "disagree": 0}, "on_each_pair's_order": {"agree": 3, "disagree": 0}}, "HSE06-D3(BJ) against r²SCAN+rVV10": {"on_each_member's_sign": {"agree": 3, "disagree": 0}, "on_each_pair's_order": {"agree": 3, "disagree": 0}, "mean_difference": 0.0167, "mean_absolute_difference_as_percent_of_the_mean_size": 1.5, "mean_absolute_difference_in_changes_between_members_as_percent_of_their_mean_size": 17.9}, "rev-vdW-DF2 against r²SCAN+rVV10": {"on_each_member's_sign": {"agree": 3, "disagree": 0}, "on_each_pair's_order": {"agree": 3, "disagree": 0}, "mean_difference": -0.273, "mean_absolute_difference_as_percent_of_the_mean_size": 13.8, "mean_absolute_difference_in_changes_between_members_as_percent_of_their_mean_size": 15.4}, "RPBE against r²SCAN+rVV10": {"on_each_member's_sign": {"agree": 3, "disagree": 0}, "on_each_pair's_order": {"agree": 3, "disagree": 0}, "mean_difference": -0.263, "mean_absolute_difference_as_percent_of_the_mean_size": 13.3, "mean_absolute_difference_in_changes_between_members_as_percent_of_their_mean_size": 30.8}}}, {"quantity": "the largest rise on the whole way from the reactants to the products, any desorption included, in eV", "methods_and_checks": ["Plane-wave PAW DFT on slabs in the DFT code, with no zero-point terms. A learned potential proposed the structures, r²SCAN+rVV10 converged them, and any other method is a single point on those. This sort of step missed our check against measurements. Against 6 measured barriers to the desorption of H₂ from Si, Ge and diamond, and of HCl and HBr from Ge, with zero-point terms added and the lowest of our mechanisms for each, r²SCAN+rVV10 was off by 0.33 eV on average (15% of their mean size), and too high in 4. On the same structures the error was 0.34 eV (15%) in HSE06-D3(BJ), 0.43 eV (19%) in rev-vdW-DF2, 0.49 eV (21%) in RPBE. Of 8 differences over 0.3 eV between those cases, r²SCAN+rVV10 had the right sign in 8, and was off by 0.63 eV (39%) on average. Most of the references rest on desorption peaks with an assumed prefactor, and are uncertain by about 15%. The largest misses, on diamond, are each for one mechanism. RPBE has no dispersion term, so can put a state that dispersion binds, as it does a large adsorbed molecule, far too high. The methods' agreement is therefore also counted without it."], "members": [{"member": "Br* + H* → HBr(g), at the two atoms of the upper terrace's last dimer (Ge–Br and Ge–H)", "note": "No saddle was found. Its own record lists a doubt.", "r²SCAN+rVV10": 2.12, "HSE06-D3(BJ)": 2.1, "rev-vdW-DF2": 1.78, "RPBE": 1.48}, {"member": "CH₃* + H* → CH₄(g), at the two atoms of the upper terrace's last dimer (Ge–CH₃ and Ge–H)", "note": "Its own record lists a doubt.", "r²SCAN+rVV10": 2.22, "HSE06-D3(BJ)": 2.24, "rev-vdW-DF2": 1.98, "RPBE": 2.01}, {"member": "Cl* + H* → HCl(g), at the two atoms of the upper terrace's last dimer (Ge–Cl and Ge–H)", "note": "Its own record lists a doubt.", "r²SCAN+rVV10": 1.94, "HSE06-D3(BJ)": 1.89, "rev-vdW-DF2": 1.6, "RPBE": 1.5}, {"member": "H* + H* → H₂(g), at the two atoms of the upper terrace's last dimer (Ge–H and Ge–H)", "note": "Its own record lists a doubt.", "r²SCAN+rVV10": 1.91, "HSE06-D3(BJ)": 1.96, "rev-vdW-DF2": 1.63, "RPBE": 1.66}], "agreement": {"margin": 0.03, "all methods but RPBE": {"on_each_member's_sign": {"agree": 4, "disagree": 0}, "on_each_pair's_order": {"agree": 5, "disagree": 0, "too_close_to_tell": 1}}, "all methods": {"on_each_member's_sign": {"agree": 4, "disagree": 0}, "on_each_pair's_order": {"agree": 3, "disagree": 1, "too_close_to_tell": 2}}, "HSE06-D3(BJ) against r²SCAN+rVV10": {"on_each_member's_sign": {"agree": 4, "disagree": 0}, "on_each_pair's_order": {"agree": 5, "disagree": 0, "too_close_to_tell": 1}, "mean_difference": 0.0, "mean_absolute_difference_as_percent_of_the_mean_size": 1.7, "mean_absolute_difference_in_changes_between_members_as_percent_of_their_mean_size": 30.6}, "rev-vdW-DF2 against r²SCAN+rVV10": {"on_each_member's_sign": {"agree": 4, "disagree": 0}, "on_each_pair's_order": {"agree": 5, "disagree": 0, "too_close_to_tell": 1}, "mean_difference": -0.3, "mean_absolute_difference_as_percent_of_the_mean_size": 14.7, "mean_absolute_difference_in_changes_between_members_as_percent_of_their_mean_size": 32.4}, "RPBE against r²SCAN+rVV10": {"on_each_member's_sign": {"agree": 4, "disagree": 0}, "on_each_pair's_order": {"agree": 3, "disagree": 1, "too_close_to_tell": 2}, "mean_difference": -0.385, "mean_absolute_difference_as_percent_of_the_mean_size": 18.8, "mean_absolute_difference_in_changes_between_members_as_percent_of_their_mean_size": 133.3}}}, {"quantity": "the reaction energy, in eV", "methods_and_checks": ["Plane-wave PAW DFT on slabs in the DFT code, with no zero-point terms. A learned potential proposed the structures, r²SCAN+rVV10 converged them, and any other method is a single point on those. This sort of step missed our check against measurements. Against 6 measured barriers to the desorption of H₂ from Si, Ge and diamond, and of HCl and HBr from Ge, with zero-point terms added and the lowest of our mechanisms for each, r²SCAN+rVV10 was off by 0.33 eV on average (15% of their mean size), and too high in 4. On the same structures the error was 0.34 eV (15%) in HSE06-D3(BJ), 0.43 eV (19%) in rev-vdW-DF2, 0.49 eV (21%) in RPBE. Of 8 differences over 0.3 eV between those cases, r²SCAN+rVV10 had the right sign in 8, and was off by 0.63 eV (39%) on average. Most of the references rest on desorption peaks with an assumed prefactor, and are uncertain by about 15%. The largest misses, on diamond, are each for one mechanism. RPBE has no dispersion term, so can put a state that dispersion binds, as it does a large adsorbed molecule, far too high. The methods' agreement is therefore also counted without it."], "members": [{"member": "Br* + H* → HBr(g), at the two atoms of the upper terrace's last dimer (Ge–Br and Ge–H)", "note": "Its own record lists a doubt.", "r²SCAN+rVV10": 2.12, "HSE06-D3(BJ)": 2.1, "rev-vdW-DF2": 1.78, "RPBE": 1.48}, {"member": "CH₃* + H* → CH₄(g), at the two atoms of the upper terrace's last dimer (Ge–CH₃ and Ge–H)", "note": "Its own record lists a doubt.", "r²SCAN+rVV10": 0.92, "HSE06-D3(BJ)": 0.9, "rev-vdW-DF2": 0.6, "RPBE": 0.31}, {"member": "Cl* + H* → HCl(g), at the two atoms of the upper terrace's last dimer (Ge–Cl and Ge–H)", "note": "Its own record lists a doubt.", "r²SCAN+rVV10": 1.94, "HSE06-D3(BJ)": 1.89, "rev-vdW-DF2": 1.6, "RPBE": 1.32}, {"member": "H* + H* → H₂(g), at the two atoms of the upper terrace's last dimer (Ge–H and Ge–H)", "note": "Its own record lists a doubt.", "r²SCAN+rVV10": 1.27, "HSE06-D3(BJ)": 1.26, "rev-vdW-DF2": 0.89, "RPBE": 0.76}], "agreement": {"margin": 0.03, "all methods but RPBE": {"on_each_member's_sign": {"agree": 4, "disagree": 0}, "on_each_pair's_order": {"agree": 6, "disagree": 0}}, "all methods": {"on_each_member's_sign": {"agree": 4, "disagree": 0}, "on_each_pair's_order": {"agree": 6, "disagree": 0}}, "HSE06-D3(BJ) against r²SCAN+rVV10": {"on_each_member's_sign": {"agree": 4, "disagree": 0}, "on_each_pair's_order": {"agree": 6, "disagree": 0}, "mean_difference": -0.025, "mean_absolute_difference_as_percent_of_the_mean_size": 1.6, "mean_absolute_difference_in_changes_between_members_as_percent_of_their_mean_size": 2.8}, "rev-vdW-DF2 against r²SCAN+rVV10": {"on_each_member's_sign": {"agree": 4, "disagree": 0}, "on_each_pair's_order": {"agree": 6, "disagree": 0}, "mean_difference": -0.345, "mean_absolute_difference_as_percent_of_the_mean_size": 22.1, "mean_absolute_difference_in_changes_between_members_as_percent_of_their_mean_size": 4.2}, "RPBE against r²SCAN+rVV10": {"on_each_member's_sign": {"agree": 4, "disagree": 0}, "on_each_pair's_order": {"agree": 6, "disagree": 0}, "mean_difference": -0.595, "mean_absolute_difference_as_percent_of_the_mean_size": 38.1, "mean_absolute_difference_in_changes_between_members_as_percent_of_their_mean_size": 9.4}}}]}